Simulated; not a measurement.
{"formula": "Ba3SmRu2O9", "space_group": "P6_3/mmc", "property": "magnetic ordering temperature, exchange couplings and magnons", "method": {"name": "r²SCAN fit to collinear orders' energies, with a classical Monte Carlo", "program": "Our DFT code and UppASD 6.0.2", "known_error": "On insulators in our tests, it came within a quarter of the measured ordering temperature for 8 of 17, and was mostly too high."}, "notes": ["The couplings are from the energies of collinear orders, with the relaxed crystal held. 9 runs were made, in cells of up to 60 atoms. The k-meshes have 30 to 50 points.", "The Curie–Weiss temperature is much rougher than an ordering temperature, and can have the wrong sign where couplings compete.", "With the same couplings, quantum spins S would have mean-field and Curie–Weiss temperatures (S + 1)/S times as large as these classical ones.", "The remaining notes are on the crystal's structure and ground state.", "Sm is calculated as trivalent, with its 4f electrons held in the core, so their moment and levels are left out. Its PAW file is pslibrary's, regenerated with an added f projector that was set by agreement with VASP.", "Sm's empty 4f level may really lie below the conduction band, and narrow the gap.", "r²SCAN can choose the wrong magnetic order, or give one to a crystal that really has none."], "caution": "Some of these results are doubtful; see the notes after them.", "values": {"neel_temperature_without_4f_moments_K": null}, "structure": {"cell": {"a": 5.942, "c": 14.7}, "sites": [["Ba", "2b", 0, 0, 0.25], ["Ba", "4f", "1/3", "2/3", 0.1032], ["Sm", "2a", 0, 0, 0], ["Ru", "4f", "1/3", "2/3", 0.6632], ["O", "6h", 0.5108, 0.0216, 0.25], ["O", "12k", 0.1771, 0.3542, 0.5917]], "relaxed_in": "r²SCAN", "starting_structure": "a measured one from the Crystallography Open Database"}, "ground_state": {"method": "r²SCAN", "program": "our DFT code", "energy_above_hull_meV_per_atom": 0, "magnetic_order_without_4f_moments": "antiferromagnetic"}, "notes_on_the_results": {"notes": ["The fit is too poor for any of the figures below to be given as a value. Such a misfit comes from couplings of more than two spins, from orbitals that are filled differently in different orders, or from longer couplings than could be fitted.", "They are fitted to E = −Σ J e·e over pairs of unit vectors, so a positive J favours parallel spins. There are 4 couplings, out to 6.5 Å, which take in those of longer bonds. Of the couplings, 3 are too small to tell from none, and taken as none. The fit misses the energies by 14 meV per spin, where those energies span 130 meV per spin. The spins are Ru 2.5 μB, by the orders' net moments. The 4f spins of Sm are left out, since those electrons are held in the core. So these results are for the other spins alone. In the real crystal the 4f spins couple to those, which can change the order, its temperature and its magnons, most where the other spins' own couplings are weak.", "The chief couplings in meV, each with the first atom's number of such neighbours: Ru–Ru +106.8 (1 at 2.55 Å).", "All of one atom's couplings add up to: Ru +107 meV.", "In the model this order is stable against every small turn, so no spiral, canting or other order lies lower.", "In a classical Monte Carlo (UppASD) it is disordered even at a twenty-fifth of the 413 K of mean field, so no ordering temperature or magnons are given. Its couplings of over a twentieth of the strongest join the spins only into small groups. The Curie–Weiss temperature is +413 K for these classical spins.", "The remaining notes are on the crystal's structure and ground state.", "Without a U, the gap in r²SCAN of a compound with moments on an open d shell can be several times too narrow.", "The ground state leaves out spin–orbit coupling, which is strong on Ru, and can change or remove the moments, and with them the order and any gap."]}, "run_times": {"this_property": ["Our DFT code, r²SCAN single point, 6 runs (spin-polarised): from 12 s (30 atoms, 50 k-points) to 46 s (60 atoms, 30 k-points) on 16 vCPUs (AMD EPYC), summing to 3.8 min.", "Our DFT code, r²SCAN single point, 3 runs (30 atoms, 50 k-points, spin-polarised): 40 to 70 s each on 4 vCPUs (AMD EPYC), summing to 2.9 min.", "UppASD, classical Heisenberg Monte Carlo temperature scan with the model's ground state and spin waves (8 spins and 4 couplings per cell, supercells of some thousands of spins): 5 s on 16 vCPUs (AMD EPYC).", "Together these used 74 vCPU-minutes."]}}